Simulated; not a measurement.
{"formula": "Ba2Rh4Sn3Bi", "space_group": "P-4m2", "property": "electric field gradients and quadrupole couplings", "method": {"name": "r²SCAN", "program": "dft", "known_error": "In our tests on 74 crystals, none a known magnet or with a U, 83 quadrupole couplings lay typically 10% from the measured ones, but small ones can be far off, and in four salts with nearly degenerate d orbitals Fe's Mössbauer splittings were mostly 1.6 to 3 times too large."}, "notes": ["The gradients are for atoms at rest. Vzz is the tensor's principal value of largest size. A coupling is the size of eQVzz/h, for the isotope's tabulated quadrupole moment Q (Stone, IAEA, INDC(NDS)-0833, 2021, and for Bi arXiv:2503.19488). A site's number counts its element's sites in the structure's order. The gradients are calculated with harder PAW data than usual, which can change the gradients at elements other than Bi by about a tenth.", "Spin–orbit coupling is left out, which can move the gradients at and beside Sn and Bi. In our tests it moved some heavy elements' by next to nothing, and Bi's in Bi₂Se₃ by over half.", "The gradients are those of the magnetic state, whose order, uneven filling of the orbitals or slight distortion can give a site a gradient or an asymmetry that the structure's symmetry forbids. Where it makes a site's atoms differ, the largest is given. An NQR line leaves out the hyperfine field of that order, which would split it."], "caution": "Some of these results are doubtful; see the notes after them.", "structure": {"cell": {"a": 4.721, "c": 10.674}, "sites": [["Ba", "2g", 0, 0.5, 0.2427], ["Rh", "1a", 0, 0, 0], ["Rh", "1b", 0.5, 0.5, 0], ["Rh", "2g", 0, 0.5, 0.6295], ["Sn", "1c", 0.5, 0.5, 0.5], ["Sn", "2g", 0, 0.5, 0.882], ["Bi", "1d", 0, 0, 0.5]], "relaxed_in": "r²SCAN", "starting_structure": "a calculated one from the Alexandria database"}, "values": {"sites": {"Ba": {"Vzz_1e21_V_per_m2": -1.51, "asymmetry": 0.64, "isotope": "137Ba", "quadrupole_coupling_size_MHz": 8.6, "highest_NQR_line_MHz": 4.59}, "Rh1": {"Vzz_1e21_V_per_m2": 2.93, "asymmetry": 0.0}, "Rh2": {"Vzz_1e21_V_per_m2": 3.29, "asymmetry": 0.0}, "Rh3": {"Vzz_1e21_V_per_m2": -4.61, "asymmetry": 0.68}, "Sn1": {"Vzz_1e21_V_per_m2": -11.8, "asymmetry": 0.0}, "Sn2": {"Vzz_1e21_V_per_m2": -9.11, "asymmetry": 0.06}, "Bi": {"Vzz_1e21_V_per_m2": -37.3, "asymmetry": 0.0, "Vzz_axis": "along c", "isotope": "209Bi", "quadrupole_coupling_size_MHz": 381, "highest_NQR_line_MHz": 63.5}}}, "ground_state": {"method": "r²SCAN", "program": "dft", "energy_above_hull_meV_per_atom": 76, "magnetic_order": "ferromagnetic", "kind_of_order_is_decided_in_this_method": false}, "notes_on_the_results": {"notes": ["By Löwdin's projections, Bi's p orbital along the axis of Vzz holds 1.17 electrons, and the two across it 1.00 each on average. These counts move charge from anions to cations, so they compare only between sites with like neighbours, and to about 0.03 electron. In our tests an imbalance of under 0.2 electron followed the gradient poorly.", "At Ba, Rh1, Rh2, Rh3, Sn1 and Sn2, a coarser mesh of k-points may change the gradient by up to a quarter, or by 0.04 × 10²¹ V/m² where it is small.", "The remaining notes are on the crystal's structure and ground state.", "The magnetic order is undecided, since the lowest states are too close to rank with confidence. DFT often gives a metal weak moments that the real one lacks, so this one's may not be real."]}, "run_times": {"this_property": ["r²SCAN single point with electric field gradients, 2 runs (10 atoms, spin-polarised, 800 eV cutoff): 2.2 min (768 k-points) and 5.0 min (1,620 k-points) on 16 vCPUs (AMD EPYC).", "r²SCAN single point (10 atoms, 512 k-points, spin-polarised): 54 s on 16 vCPUs (AMD EPYC).", "Together these used 2.2 vCPU-hours."]}}